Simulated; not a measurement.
{"formula": "CsNbF6", "space_group": "R-3", "property": "dielectric response", "method": {"name": "r²SCAN perturbation theory, at 0 K", "program": "dft", "known_error": "In our tests against measurements, in r²SCAN, electronic permittivities under 5, in transition metals' compounds, were typically 10% off (4 crystals), and static ones under 20 were 4% off (85, mostly measured at room temperature)."}, "notes": ["The indices and the reflectance, at normal incidence, hold well below the gap and above the vibrations, and the polarisability is by Clausius and Mossotti's relation. A single permittivity is a mean over directions, and the single index and the reflectance follow from the mean electronic permittivity. The principal indices are listed lowest first, and the birefringence is their spread.", "Tensors have x along a and y in the plane of a and b, and a Born tensor is that of the atom at its site's listed position, with a row for each direction of the field.", "The listed frequencies are harmonic, at Γ and transverse, with each degenerate set given once. Stability away from Γ wasn't calculated.", "The remaining notes are on the crystal's structure and ground state.", "The gap of a halide in r²SCAN is typically 25 to 35% too narrow, by our tests."], "values": {"static_permittivity": 5.88, "electronic_permittivity": 2.19, "ionic_permittivity": 3.69, "refractive_index": 1.48, "principal_refractive_indices": [1.475, 1.475, 1.495], "birefringence": 0.021, "reflectance_below_the_gap": 0.038, "electronic_polarisability_Å3_per_formula_unit": 9.85, "static_permittivity_tensor": [[5.6, 0, 0], [0, 5.6, 0], [0, 0, 6.44]], "electronic_permittivity_tensor": [[2.17, 0, 0], [0, 2.17, 0], [0, 0, 2.24]], "born_charges_e": [{"site": "Cs", "mean": 1.39, "tensor": [[1.41, -0.05, 0], [0.05, 1.41, 0], [0, 0, 1.33]]}, {"site": "Nb", "mean": 5.08, "tensor": [[4.95, 0.12, 0], [-0.12, 4.95, 0], [0, 0, 5.33]]}, {"site": "F", "mean": -1.08, "tensor": [[-0.64, 0.22, 0.18], [0.25, -1.49, -0.6], [0.18, -0.62, -1.11]]}], "infrared_active_frequencies_cm-1": [66, 69, 125, 137, 210, 237, 593, 593], "permittivity_that_each_adds": [0.98, 1.41, 0.0, 0.01, 0.43, 0.2, 0.23, 0.42], "other_optical_frequencies_cm-1": [76, 76, 262, 271, 558, 667], "highest_polar_longitudinal_frequency_cm-1": 681}, "structure": {"cell": {"a": 7.869, "c": 8.106}, "sites": [["Cs", "3a", 0, 0, 0], ["Nb", "3b", 0, 0, 0.5], ["F", "18f", 0.0502, 0.2162, 0.6381]], "relaxed_in": "r²SCAN", "starting_structure": "a measured one from the Crystallography Open Database"}, "ground_state": {"method": "r²SCAN", "program": "dft", "energy_above_hull_meV_per_atom": 0, "magnetic_order": "none"}, "notes_on_the_results": {"notes": ["Of the 3.69 that the ions add to the mean permittivity, 1.41 comes from the vibration at 69 cm⁻¹ (kinetic energy 59% Cs, 26% F and 15% Nb), 0.98 from that at 66 cm⁻¹ (60% Cs, 27% F and 13% Nb) and 0.43 from that at 210 cm⁻¹ (71% F and 29% Nb). The polar vibrations' mean frequency, weighted by what each adds and taken over inverse squares, is 83 cm⁻¹.", "The lowest optical vibration's kinetic energy is 60% Cs, 27% F and 13% Nb, and the highest one's 100% F.", "The structure's symmetry forbids piezoelectricity."]}, "run_times": {"this_property": ["r²SCAN DFPT Γ-point phonons, permittivity and Born charges with their ground state (8 atoms, 81 k-points, further k-points of its own for the field's response): 14 s on 16 vCPUs (AMD EPYC)."]}}